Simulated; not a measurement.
{"formula": "MgFe4Al8", "space_group": "I4/mmm", "property": "relaxed structure and formation energy", "method": {"name": "r²SCAN", "program": "dft", "known_error": "On magnetic metals in our tests, it missed measured formation enthalpies by 0.08 eV per atom and volumes by 2% on average. Its competing phases and elements may have used any of our builds. Put on one zero, their energies agreed within 0.13 meV per atom in nine of ten, but about one magnetic run in fifty ended in another state."}, "notes": ["A learned potential took the relaxation's first steps, and DFT finished it. No distortion of lower symmetry was looked for, except any that an order of spins or orbitals brings, so the crystal may be unstable against one.", "In our tests the cohesive energies of 22 transition metals missed by 0.4 eV per atom on average, and a compound carries its elements' errors in proportion.", "The states at the Fermi level are averaged over about 0.1 eV.", "A label such as Al1 counts that element's sites, in the structure's order.", "The formation energy is relative to hcp Mg, ferromagnetic bcc Fe and fcc Al.", "Our list of phases has no other structure of this formula, so none was compared.", "r²SCAN puts the magnetic metals Cr, Fe and Co too low in energy beside many of their compounds, so one that has been made can seem unstable, most of all where that element is among its competing phases. In our tests, the formation energies of CoSb, Co₂P, Zr₂Co, HfCo₂, FeGe, FeSi and Cr₃Si lay about 0.1 to 0.2 eV per atom above measured ones, but those of Pt's alloys with Cr or Fe (CrPt₃, FePt, FePt₃ and Fe₃Pt) lay about as far below.", "r²SCAN can give a metal moments that are too large, or that the real one lacks, and can choose the wrong order."], "values": {"formation_energy_eV_per_atom": -0.222, "energy_above_hull_meV_per_atom": 15, "cohesive_energy_eV_per_atom": 4.0, "band_gap_eV": 0.0, "states_at_fermi_level_per_eV_per_atom": 0.42, "unenhanced_sommerfeld_coefficient_mJ_per_K2_per_mol_of_atoms": 1.0, "density_g_per_cm3": 4.13, "volume_Å3_per_atom": 14.32, "magnetic_order": "ferromagnetic", "kind_of_order_is_decided_in_this_method": true, "net_moment_μB_per_formula_unit": 7.46, "dimensions_of_bonding": 3, "is_polar": false, "nearest_neighbours_Å": {"Fe–Al": 2.5, "Mg–Al": 2.87}, "neighbours": {"Mg": "12 Al (4 at 2.87 and 8 at 3.16 Å) and 8 Fe at 3.29 Å", "Fe": "8 Al (4 at 2.50 and 4 at 2.59 Å), 2 Fe at 2.51 Å and 2 Mg at 3.29 Å [distorted icosahedron]", "Al1": "4 Fe at 2.59 Å, 9 Al (5 at 2.69 to 2.87 and 4 at 3.23 Å) and 1 Mg at 2.87 Å", "Al2": "4 Fe at 2.50 Å, 6 Al (2 at 2.69, 2 at 2.72 and 2 at 2.78 Å) and 2 Mg at 3.16 Å [distorted icosahedron]"}, "lowest_mixture_of_other_formulas": [{"formula": "FeAl2", "space_group": "I4/mmm", "share_of_atoms": 0.923, "formation_energy_eV_per_atom": -0.257, "structure_is_by_analogy": true}, {"formula": "Mg", "share_of_atoms": 0.077}], "energy_above_that_mixture_meV_per_atom": 15}, "structure": {"cell": {"a": 8.606, "c": 5.028}, "sites": [["Mg", "2a", 0, 0, 0], ["Fe", "8f", 0.25, 0.25, 0.25], ["Al", "8i", 0.3333, 0, 0], ["Al", "8j", 0.2766, 0.5, 0]], "relaxed_in": "r²SCAN", "before_relaxation": {"source": "a calculated one from the Alexandria database", "space_group": "I4/mmm", "cell": {"a": 8.568, "c": 5.069}, "sites": [["Mg", "2a", 0, 0, 0], ["Fe", "8f", 0.25, 0.25, 0.25], ["Al", "8i", 0.3323, 0, 0], ["Al", "8j", 0.276, 0.5, 0]]}}, "notes_on_the_results": {"notes": ["The hull is built from a list of measured and predicted phases of these elements, in the same method. Most of those were relaxed by a learned potential and then loosely by DFT, which in a few left the potential's cell as it was. Where a further search of such a phase's structure and magnetic order ended lower and lowers the hull, that result counts.", "The relaxed crystal is itself among the listed phases, one built by analogy with a form of CaFe₄Al₈."]}, "run_times": {"relaxation_and_ground_state": ["The learned potential PET-OMat, first guess at the structure, which DFT may not use (13 atoms): 10 s on 4 vCPUs (AMD EPYC).", "r²SCAN single point, 4 runs (13 atoms): from 9 s (45 k-points, spin-polarised) to 16 s (256 k-points, spin-polarised, light settings) on 4 vCPUs (AMD EPYC), summing to 47 s.", "r²SCAN single point, 17 runs (spin-polarised): from 6 s (13 atoms, 256 k-points, light settings) to 64 s (52 atoms, 160 k-points) on 16 vCPUs (AMD EPYC), summing to 4.8 min.", "r²SCAN relaxation, 5 runs (spin-polarised): from 9 s (13 atoms, 180 k-points, 5 steps) to 52 s (52 atoms, 60 k-points, 5 steps) on 16 vCPUs (AMD EPYC), summing to 2.1 min.", "r²SCAN single point (26 atoms, 128 k-points, spin-polarised, light settings): 13 s on 16 vCPUs (AMD EPYC).", "r²SCAN single point with band energies (13 atoms, 640 k-points, bands at 140 k-points, spin-polarised): 21 s on 16 vCPUs (AMD EPYC).", "Together these used 2.0 vCPU-hours."]}}